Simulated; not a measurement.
{"formula": "NiF2", "space_group": "P4_2/mnm", "property": "relaxed structure and ground state", "method": {"name": "LDA", "program": "dft", "in_general": "The crystal is relaxed with density functional theory in a plane-wave PAW code, using LDA, the local density approximation, with spin. DFT starts from a learned potential's guess (PET-MAD or PET-OMat) where that lies near the starting structure, and from the starting structure too where the guess goes far. A few collinear magnetic orders are tried wherever a moment survives, and the relaxation keeps the starting symmetry unless such an order lowers it. All this is at 0 K, for perfectly ordered crystals, without zero-point energy, spin–orbit coupling, a Hubbard U or long-range dispersion forces.", "caveats": ["Its PAW files were made for PBE, and in tests two programs' LDA formation energies typically differed by 0.01 eV per atom, and by 0.02 in oxides."]}, "structure": {"cell": {"a": 4.545, "c": 2.991}, "sites": [["Ni", "2a", 0, 0, 0], ["F", "4f", 0.302, 0.302, 0]], "relaxed_in": "LDA", "starting_structure": "a measured one from the Crystallography Open Database", "before_relaxation": {"space_group": "P4_2/mnm", "cell": {"a": 4.65, "c": 3.084}, "sites": [["Ni", "2a", 0, 0, 0], ["F", "4f", 0.3036, 0.3036, 0]]}}, "values": {"volume_Å3_per_atom": 10.3, "density_g_per_cm3": 5.2, "formation_energy_eV_per_atom": -1.759, "band_gap_eV": 0.79, "least_direct_gap_eV": 0.79, "magnetic_order": "antiferromagnetic", "net_spin_moment_μB_per_formula_unit": 0.0, "largest_atomic_spin_moment_μB": 1.48}, "measured": ["Measured at an unlisted temperature: a = 4.650 Å and c = 3.084 Å (Costa et al., Acta Crystallographica B, 1993; COD 2100985). The relaxed volume is 7.3% smaller. In the measured cell, the relaxed fractional coordinates put every atom within 0.02 Å of its measured place."], "notes_on_the_results": {"notes": ["Relaxed NiF₂: space group P4_2/mnm, 6 atoms in the primitive cell, 10.30 Å³ per atom, 5.20 g/cm³", "Neighbours: Ni has 6 F (2 at 1.94 and 4 at 1.96 Å) [NiF₆ octahedron, angles 81 to 99°]. F has 3 Ni (1 at 1.94 and 2 at 1.96 Å). The shortest Ni–Ni distance is 2.99 Å.", "Formation energy: −1.759 eV per atom, from ferromagnetic fcc Ni (space group Fm-3m) and F₂ molecules.", "Magnetism: antiferromagnetic, with no net moment. Spins are parallel out to 2.99 Å, and opposed in all of the Ni–Ni pairs at 3.54 Å and in none at 4.55 Å. The spins form alternating (100) layers, 2.3 Å apart. The moments within atomic spheres, whose radii are about 0.4 of each atom's shortest bond and so grow with it, are Ni ±1.48, F ±0.05 μB.", "This is the lowest state found from ten collinear starts. On the structure relaxed from parallel spins, rougher runs with fewer k-points give the states these energies in meV per Ni, by the share of Ni–Ni pairs that are opposed: this order (none at 3.03 Å, all at 3.55 Å and none at 4.53 Å), −94; half at 3.03 Å, 3/4 at 3.55 Å and 1/4 at 4.53 Å, −81; all at 3.03 Å, half at 3.55 Å and half at 4.53 Å, −65; all at 3.03 Å, half at 3.55 Å and none at 4.53 Å, −62; parallel, 0. With each relaxed and with the full k-points, this state lies 97 meV per Ni below parallel spins. The list leaves out further states, from −61 up. In the list, the state at 0 is a metal.", "Band gap (LDA): 0.79 eV, direct, at M."]}, "run_times": {"this_calculation": ["LDA single point, 16 runs: from 1 s (6 atoms, 300 k-points, light settings) to 18 s (12 atoms, 160 k-points, spin-polarised, light settings) on 4 vCPUs (AMD EPYC), summing to 2.0 min.", "LDA single point (24 atoms, 128 k-points, spin-polarised, light settings): 13 s on 16 vCPUs (AMD EPYC).", "LDA relaxation, 3 runs (spin-polarised): from 19 s (6 atoms, 300 k-points, 5 steps) to 44 s (12 atoms, 192 k-points, 9 steps) on 4 vCPUs (AMD EPYC), summing to 1.7 min.", "LDA single point with band energies, 2 runs (6 atoms, 576 k-points, spin-polarised): 8 s (bands at 4 k-points) and 16 s (bands at 302 k-points) on 4 vCPUs (AMD EPYC).", "Together these used 20 vCPU-minutes."]}}